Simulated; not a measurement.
{"formula": "Ca2Ge", "space_group": "Fm-3m", "property": "point defect", "of": {"defect": "interstitial Ca"}, "method": {"name": "r²SCAN supercell at one k-point, searched from several starting structures in PBEsol, corrected for its size, and set against HSE06's band edges", "program": "VASP 6.6.1, with our DFT code for the band edges and the permittivity, and pydefect 0.10.1 for the correction"}, "notes": ["Charges from +2 to 0 were calculated, in a supercell of 48 atoms whose images lie 12.4 Å apart. There, at one mean-value k-point, away from Γ, VASP relaxed four defect structures with PBEsol, and then, with r²SCAN, the best at each charge that the defect held. A relaxation stops, often at its first step in the second functional, once it is predicted to gain under 4 meV more in the first or 8 meV in the second, and that gain is counted. One that runs out of steps may have up to 50 meV left. The size correction (after Kumagai and Oba) uses a static permittivity of 15.9.", "Only the nearest neighbours are listed, so longer bonds may be left out."], "caution": "Some of these results are doubtful; see the notes after them.", "structure": {"cell": {"a": 7.172}, "sites": [["Ca", "8c", 0.25, 0.25, 0.25], ["Ge", "4a", 0, 0, 0]], "relaxed_in": "r²SCAN", "starting_structure": "a calculated one from the Materials Project"}, "values": {"host_band_gap_eV": 1.03, "stable_charges": [2, 1, 0], "further_charges_may_be_stable": true, "transition_levels": [{"charges": "+2/+1", "above_valence_band_eV": 0.93, "below_conduction_band_eV": 0.1, "kind": "shallow donor"}, {"charges": "+1/0", "above_valence_band_eV": 1.01, "below_conduction_band_eV": 0.02, "kind": "shallow donor"}], "formation_energy_with_fermi_level_at_valence_band_top_eV": {"+2": -1.23, "+1": -0.3, "0": 0.71}, "formation_energy_with_fermi_level_in_mid_gap_eV": -0.2, "growth_for_these_energies": {"favours_the_defect": "most", "chemical_potentials_from_elements_at_0_K_eV": {"Ca": 0.0}, "in_equilibrium_with": ["elemental Ca"]}, "opposite_growth": {"chemical_potentials_from_elements_at_0_K_eV": {"Ca": -0.66}, "in_equilibrium_with": ["solid CaGe from the Materials Project"], "adds_to_formation_energy_eV": 0.66}}, "ground_state": {"method": "r²SCAN", "program": "our DFT code", "energy_above_hull_meV_per_atom": 0, "magnetic_order": "none"}, "notes_on_the_results": {"notes": ["Aligned by the mean electrostatic potential, HSE06's valence-band top lies 0.20 eV below r²SCAN's, and its conduction-band bottom 0.02 eV above r²SCAN's, whose gap is 0.81 eV with the supercell's settings. Unless it is said below, a deep level stays put while those edges move, so its depth changes by that edge's shift.", "The level (+2/+1) is shallow: no deeper state of its electron was found by a search that began in PBEsol, and a hydrogen-like model with a calculated band mass of 0.45 free-electron masses binds it by roughly 0.098 eV. The level (+1/0) is shallow: no deeper state of its electron was found by a search that began in PBEsol, and a hydrogen-like model with a calculated band mass of 0.45 free-electron masses binds it by roughly 0.024 eV.", "At a charge of +2, it has 8 Ca at 3.28 Å and 6 Ge at 3.44 Å.", "No run was made at a negative charge, since the search stops where PBEsol shows no level of the defect's own for more electrons, so such a state isn't ruled out.", "With the Fermi level less than 0.62 eV above the valence-band top its energy is below zero, so it would form until it had pushed the Fermi level back.", "The remaining notes are on the crystal's structure and ground state.", "At its size, the gap in r²SCAN is typically 20 to 40% too narrow, by our tests, and can be under half the real one."], "on_the_method": {"known_error": "This sort of defect wasn't checked systematically, but donors' levels deeper than 0.1 eV were 0.4 eV from measured ones on average, and anion vacancies' 0.6 eV; formation energies were 0.5 eV off for Schottky and Frenkel pairs, nearly all in halides, and a like calculation of neutral oxygen vacancies was 0.8 eV off."}}, "run_times": {"this_property": ["Our DFT code, r²SCAN single point (3 atoms, 5×5×5 k-mesh): 4 s on 4 vCPUs (Intel Xeon).", "Our DFT code, HSE06 single point with band energies (3 atoms, 6×6×6 k-mesh, bands at 2 k-points): 12 s on 16 vCPUs (Intel Xeon).", "Our DFT code, r²SCAN single point with band energies (3 atoms, 6×6×6 k-mesh, bands at 4 k-points): 5 s on 4 vCPUs (Intel Xeon).", "Our DFT code, r²SCAN DFPT Γ-point phonons, permittivity and Born charges with their ground state (3 atoms, 6×6×6 k-mesh, further k-points of its own for the field's response): 25 s on 4 vCPUs (Intel Xeon).", "pydefect, finite-size charge corrections, 4 runs: 2 s each on 4 vCPUs, summing to 8 s.", "Its runs, timed or not, include those on the perfect crystal, and any on an element, but not those behind its hull of competing phases."]}}